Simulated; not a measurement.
{"formula": "AuAsO4", "space_group": "I-4", "property": "effective masses", "method": {"name": "r²SCAN without spin–orbit coupling or phonons, as the bare bands' conductivity masses, averaged over each edge's carriers at 300 K", "program": "The DFT code and BoltzTraP2 26.3.1"}, "notes": ["A carrier's mass is the harmonic mean over directions.", "The distance to the next band is the least at one k-point, among the states within 0.1 eV of the edge.", "Spin–orbit coupling on its heavy atoms can change the masses markedly.", "Coordinates of k are in the reciprocal axes of the conventional cell.", "The remaining notes are on the crystal's structure and ground state.", "In our tests on compounds of Rh, Ir, Pd, Pt or Au with oxygen or a halogen, the gap in r²SCAN was typically 30 to 50% narrower than HSE06's, which may itself be too wide."], "caution": "Some of these results are doubtful; see the notes after them.", "values": {"electron_mass_mₑ": 3.6, "electron_masses_by_direction_mₑ": {"in the ab plane": 3.0, "along c": 6.0}, "electron_density_of_states_mass_mₑ": 7.7, "effective_density_of_conduction_states_at_300_K_per_cm3": 5.4e+20, "conduction_bottom_at": "near k = (0.02, 0.49, 0)", "distance_to_the_next_conduction_band_eV": 1.07, "hole_mass_mₑ": 6.3, "hole_masses_by_direction_mₑ": {"in the ab plane": 8.7, "along c": 4.1}, "hole_density_of_states_mass_mₑ": 16, "effective_density_of_valence_states_at_300_K_per_cm3": 1.6e+21, "valence_top_at": "zone-boundary point k = (0.5, 0, 0.5)", "distance_to_the_next_valence_band_eV": 0.08}, "structure": {"cell": {"a": 6.035, "c": 4.471}, "sites": [["Au", "2a", 0, 0, 0], ["As", "2c", 0, 0.5, 0.25], ["O", "8g", 0.1175, 0.3081, 0.0198]], "relaxed_in": "r²SCAN", "starting_structure": "a calculated one from the Open Quantum Materials Database"}, "ground_state": {"method": "r²SCAN", "program": "dft", "energy_above_hull_meV_per_atom": 51, "magnetic_order": "none"}, "notes_on_the_results": {"notes": ["The remaining notes are on the crystal's structure and ground state.", "The crystal lies 51 meV per atom above another structure of this formula, one from the Materials Project in space group C2/c."], "on_the_method": {"known_error": "We have no test on bands as narrow as its electrons' and holes', whose masses depend strongly on the functional, and whose real carriers often hop as small polarons."}}, "run_times": {"this_property": ["r²SCAN single point with band energies, 6 runs (6 atoms, 108 k-points): from 5 s (bands at 1 k-point) to 25 s (bands at 203 k-points) on 4 vCPUs (Intel Xeon), summing to 1.7 min.", "BoltzTraP2, band interpolation and Boltzmann transport (6 atoms, 4 bands, 560 irreducible k-points): 9 s on 4 vCPUs (AMD EPYC).", "Together these used 7.4 vCPU-minutes."]}}